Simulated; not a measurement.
{"formula": "LuHSe", "space_group": "P-6m2", "property": "orbital make-up of the electronic states", "method": {"name": "r²SCAN, with Löwdin's projections of the states", "program": "our DFT code", "known_error": "In our tests on 61 crystals, our DFT code and VASP agreed within 0.05 eV on a centre and 1 point on a share nine times in ten, but another choice of orbitals often changes a share by 10 to 60% of itself, and typically moves a centre by 0.1 eV, or by 0.3 for an early metal's d and 0.7 for a metal's p."}, "notes": ["Our DFT code projects the states on free atoms' orbitals, made orthogonal by Löwdin's method, and our own script averages over energy, so counts and shares are approximate.", "A shell's centre is the mean energy of the middle 80% of its filled states, over all its element's atoms, and its marks are the means around their 10% and 90% points. Its count includes its share of the bonds, so a formally empty shell has one too.", "Energies are from the valence-band top, and states are counted down to −12 eV, or −17 for Lu 5d and Se 4p. A shell may have gaps between its marks, so its centre is a mean and needn't be a level. Weight in a distant band can pull a mark far out, and the centre too.", "The shares of the highest filled and the lowest empty state are means over any states that are degenerate with them. Those within 0.3 eV can differ, since a flatter band nearby can outweigh that state.", "The rest of the states lies in shells that aren't named, such as most elements' outer s, or in no orbital, as between the atoms. Most metals' empty p shells aren't projected on, so their neighbours' counts and shares take in part of that weight.", "The d shell of Lu is wide enough to take in part of the neighbours' states, so its weight in the filled states can be too high.", "r²SCAN puts Lu's filled 4f levels too high, so their centre is too shallow, and their share of the highest filled states can be too high.", "These states are calculated without spin–orbit coupling, which would split Lu 4f and Se 4p.", "The remaining notes are on the crystal's structure and ground state.", "The gap in r²SCAN is typically 20 to 30% too narrow, by our tests."], "caution": "The crystal's structure or ground state is in some doubt; see the notes after the results.", "values": {"filled_shells": {"Lu 5d": {"electrons_per_atom": 2.1, "centre_eV": null, "lower_mark_eV": null, "upper_mark_eV": -1.7}, "Lu 4f": {"electrons_per_atom": 14.0, "centre_eV": -4.64, "lower_mark_eV": -4.7, "upper_mark_eV": -4.6}, "H 1s": {"electrons_per_atom": 1.2, "centre_eV": -4.0, "lower_mark_eV": -5.9, "upper_mark_eV": -1.6}, "Se 4p": {"electrons_per_atom": 4.5, "centre_eV": -3.08, "lower_mark_eV": -5.4, "upper_mark_eV": -1.6}}, "shares_within_0.3_eV_of_the_valence_band_top_percent": {"Se 4p": 45, "H 1s": 36, "Lu 5d": 14, "Lu 4f": 3, "the rest": 1}, "shares_within_0.3_eV_of_the_conduction_band_bottom_percent": {"Lu 5d": 62, "H 1s": 10, "Se 4p": 2, "the rest": 25}, "shares_of_the_highest_filled_state_percent": {"Se 4p": 48, "H 1s": 40, "Lu 5d": 8, "Lu 4f": 3, "the rest": 2}, "shares_of_the_lowest_empty_state_percent": {"Lu 5d": 64, "H 1s": 10, "the rest": 25}}, "structure": {"cell": {"a": 3.738, "c": 3.836}, "sites": [["Lu", "1a", 0, 0, 0], ["H", "1c", "1/3", "2/3", 0], ["Se", "1f", "2/3", "1/3", 0.5]], "relaxed_in": "r²SCAN", "starting_structure": "a calculated one from the Materials Project"}, "ground_state": {"method": "r²SCAN", "program": "our DFT code", "energy_above_hull_meV_per_atom": 0, "magnetic_order": "none"}, "notes_on_the_results": {"notes": ["Part of Lu 5d lies far down, among the s bands, which pull its lower mark down to −10.8 eV, and can pull its centre too, which comes out at −3.81 eV, so neither is given as a value.", "The remaining notes are on the crystal's structure and ground state.", "Learned potentials relaxed some other structures of this formula and put them higher, and DFT didn't calculate them, so one may still be lower."]}, "run_times": {"this_property": ["Our DFT code, r²SCAN single point with density of states (3 atoms, 448 k-points, 4,335-point k-mesh for the density of states): 26 s on 4 vCPUs (Intel Xeon)."]}}